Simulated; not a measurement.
{"formula": "La2YScS6", "space_group": "P2_1/c", "property": "Seebeck coefficient against doping and temperature", "of": {"carriers": "electrons"}, "method": {"name": "Boltzmann equation at a constant relaxation time, on HSE06's bands with spin–orbit coupling, as our own script fitted them to its levels and r²SCAN's", "program": "The DFT code and BoltzTraP2 26.3.1", "known_error": "In our only tests with gaps over 1 eV in r²SCAN, on three oxides and TiCoSb, whose gaps reach 2.2 eV, it fell short of all 14 measured coefficients, typically by a third."}, "notes": ["BoltzTraP2 interpolated the bands from 144 k-points that symmetry leaves distinct, and misses further points near the edges by about 4 meV.", "Each mass is that of one parabolic band with as many electrons and the same conductivity or Seebeck coefficient.", "The values without an axis are for grains of all orientations side by side. In so low a symmetry the axes are the conductivity's principal ones, which are found anew at each doping and temperature.", "While one sign of carrier conducts, the coefficient depends on how the relaxation time changes with energy, and not on its length. The second set of values has scattering in proportion to the density of states, which in doped crystals missed measurements by more, nearly always falling short, and sometimes had the wrong sign.", "Doping only moves the Fermi level in the static crystal's bands, which is crude at 10²¹ per cm³. Phonon drag and polarons are left out, and whether the crystal can be so doped or so heated isn't calculated.", "The remaining notes are on the crystal's structure and ground state.", "The gap in r²SCAN is typically 20 to 30% too narrow, by our tests."], "caution": "Some of these results are doubtful; see the notes after them.", "values": {"net_doping_per_cm3": [1e+18, 1e+19, 1e+20, 1e+21], "seebeck_coefficient_microvolt_per_K": {"300 K": [-603, -409, -243, -132], "600 K": [-762, -564, -369, -189], "900 K": [-810, -612, -414, -221]}, "seebeck_coefficient_with_scattering_by_density_of_states_microvolt_per_K": {"300 K": [-474, -277, -96, -13], "600 K": [-626, -428, -236, -91], "900 K": [-714, -516, -321, -153]}, "seebeck_coefficient_by_axis_microvolt_per_K": {"best conducting": {"300 K": [-585, -391, -224, -121], "600 K": [-750, -552, -358, -184], "900 K": [-804, -605, -408, -216]}, "second": {"300 K": [-607, -412, -243, -122], "600 K": [-743, -545, -350, -170], "900 K": [-829, -631, -436, -252]}, "third": {"300 K": [-659, -465, -303, -165], "600 K": [-810, -612, -415, -220], "900 K": [-801, -602, -400, -190]}}, "conductivity_over_relaxation_time_1e18_per_ohm_m_s": {"300 K": [0.016, 0.16, 1.4, 9.3], "600 K": [0.0092, 0.092, 0.9, 7.8], "900 K": [0.0074, 0.074, 0.73, 6.8]}, "conductivity_over_relaxation_time_by_axis_1e18_per_ohm_m_s": {"best conducting": {"300 K": [0.025, 0.25, 2.1, 12], "600 K": [0.013, 0.13, 1.2, 10], "900 K": [0.0097, 0.097, 0.96, 8.8]}, "second": {"300 K": [0.016, 0.16, 1.4, 9.4], "600 K": [0.0087, 0.086, 0.84, 7.1], "900 K": [0.0066, 0.066, 0.65, 6.4]}, "third": {"300 K": [0.0071, 0.07, 0.66, 6.4], "600 K": [0.0064, 0.064, 0.64, 6.3], "900 K": [0.006, 0.06, 0.59, 5.3]}}, "fermi_level_above_the_conduction_band_bottom_eV": {"300 K": [-0.11, -0.05, 0.02, 0.1], "600 K": [-0.31, -0.19, -0.07, 0.06], "900 K": [-0.54, -0.36, -0.18, 0.01]}, "conductivity_mass_in_electron_masses": {"300 K": [1.8, 1.8, 2.1, 3.0], "600 K": [3.1, 3.1, 3.1, 3.6], "900 K": [3.8, 3.8, 3.8, 4.1]}, "seebeck_mass_in_electron_masses": {"300 K": [2.3, 2.4, 3.0, 5.1], "600 K": [4.0, 4.0, 4.1, 4.4], "900 K": [3.9, 3.9, 3.9, 3.8]}, "highest_power_factor_over_relaxation_time_1e10_W_per_m_K2_s": {"300 K": 16, "600 K": 28, "900 K": 33}, "doping_at_that_power_factor_per_cm3": {"300 K": 1e+21, "600 K": 1e+21, "900 K": 1e+21}, "seebeck_coefficient_at_that_power_factor_microvolt_per_K": {"300 K": -132, "600 K": -189, "900 K": -221}, "gap_of_these_bands_eV": 3.06}, "structure": {"cell": {"a": 6.696, "b": 7.32, "c": 11.844, "beta": 123.84}, "sites": [["La", "4e", 0.2849, 0.0918, 0.7512], ["Y", "2a", 0, 0, 0], ["Sc", "2d", 0.5, 0, 0.5], ["S", "4e", 0.1272, 0.0435, 0.2576], ["S", "4e", 0.2519, 0.6831, 0.0639], ["S", "4e", 0.3914, 0.1943, 0.0655]], "relaxed_in": "r²SCAN", "starting_structure": "a calculated one from the Alexandria database"}, "ground_state": {"method": "r²SCAN", "program": "dft", "energy_above_hull_meV_per_atom": 12, "magnetic_order": "none"}, "notes_on_the_results": {"notes": ["The bands are r²SCAN's, corrected by a fit to HSE06's own levels at 47 k-points. Near the edges the fit misses a point that is left out of it by about 20 meV, on average.", "The bands have a gap of 3.06 eV, against a gap of 2.33 eV in r²SCAN with spin–orbit coupling. HSE06 places f bands only roughly, so these results would be unreliable if the narrow f bands of La lay near a band edge, which this calculation doesn't tell.", "Within 0.3 eV of their bottom, the conduction bands have minima at Γ (one valley), at the zone-boundary point k = (0.5, 0.5, −0.5) (one valley, 0.10 eV higher), at the zone-boundary point k = (0.5, 0.5, −0.5) (one valley, 0.15 eV higher), at the zone-boundary point k = (0.5, 0.5, −0.5) (one valley, 0.19 eV higher) and further off at other points. Here k is in the reciprocal axes of the conventional cell. Near the conduction band's bottom the fit misses one of HSE06's own levels by 61 meV, so a valley there may be only the fit's, and the electrons' masses and coefficients may be well off. Valleys with a barrier of under 15 meV between them count as one.", "The highest power factor is sought among the dopings of 10¹⁷ to 10²¹ per cm³ that give the coefficient the carriers' own sign, and leave the Fermi level within 0.5 eV of the gap. At 300, 600 and 900 K it is still rising at one of those limits."]}, "run_times": {"this_property": ["r²SCAN+SOC single point with band energies, 6 runs (20 atoms, 24 k-points): from 12 s (bands at 5 k-points) to 44 s (bands at 52 k-points) on 16 vCPUs (AMD EPYC), summing to 2.8 min.", "Gaussian-process model of a hybrid's correction to the bands, 4 runs: 1 to 5 s each on 4 vCPUs (Intel Xeon), summing to 11 s.", "HSE06+SOC single point with band energies, 3 runs (20 atoms, 8 k-points, light settings): from 2.8 min (bands at 18 k-points) to 4.8 min (bands at 12 k-points) on 32 vCPUs (Intel Xeon), summing to 11 min.", "BoltzTraP2, band interpolation and Boltzmann transport (20 atoms, 20 bands, 144 irreducible k-points): 6 s on 4 vCPUs (Intel Xeon).", "BoltzTraP2, band interpolation and search for valleys (20 atoms, 20 bands, 144 irreducible k-points): 3 s on 4 vCPUs (Intel Xeon).", "Together these used 6.8 vCPU-hours."]}}